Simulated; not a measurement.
{"what": "Modifying a surface, as before an etch: H replaced by Br, on 4H-SiC(0001), with one H on each top Si atom", "coverage": "3 exchanges in the cell, which is 3.1 per nm², or 1/4 for each (1×1) cell of the unreconstructed face", "series": "The coverage changes, through 1, 3, 6, 9 and 12 in the cell.", "method": "Plane-wave PAW DFT in our DFT code, with a smooth cutoff centred on 570 eV, a Γ-centred 3×3 mesh, a dipole correction, and Gaussian smearing of 0.02 eV, extrapolated to zero. Slabs and gases were relaxed in r²SCAN+rVV10. RPBE, rev-vdW-DF2 and HSE06 are single points on the r²SCAN+rVV10 structures and lattice, and of those only rev-vdW-DF2 has dispersion. The cell keeps the untreated lattice, so a modified layer can be strained. Energies have no zero-point, thermal or spin–orbit terms, and none is a barrier. Each slab's energy had a search for lower electronic states, spin-polarised ones included (a lighter one in HSE06). Each gas is the lowest of a few shapes, in each functional's own lowest spin, which needn't be the measured ground state.", "starting_surface": "C₄₈H₂₄Si₄₈, over 98.3 Å². The slab was cut from the bulk crystal, with 4 bilayers and an H-capped back. The lowest bilayer and its H are held. It ends on a hexagonally stacked bilayer, which is one of this polytype's two sorts of terrace.", "search": "Basin hopping with short anneals, on the learned potentials PET-MAD-XS and PET-MAD-S (1.6), which have no spin, tried 7,568 structures, with the added atoms on the surface, in its bonds and beneath it. The lowest structures with other added elements were also tried here, first on a learned potential. The surface's own atoms could move, but none was added or lost beyond the exchange, which fixes only the net composition. A structure didn't count if a molecule had come off (but for a hydride that hydrogen bonds hold), if two like added atoms had bonded, if one lay among the held atoms, or if it stood over 6 Å above the starting top. DFT calculated 6 of them and relaxed 4, with PET-MAD-S choosing the optimiser's steps. The lowest in this cell needn't be the real surface's form, nor one that it can reach.", "known_errors": "This kind's check against measurements passed for structures, and missed for energies and levels. In r²SCAN+rVV10, 25 bond lengths of adatoms on metals, Si and Ge were off by a mean 1.3% (0.03 Å), and the commonest site was right in all 30 layers, though for I on Ni(100) the lowest structure was a rebuilt one, and not the measured overlayer. It overbound H, O, Cl and I on metals by a mean 12% of the bond to the free atom (0.41 eV in 14 cases, against a mark of 8%), and by 28% in the four with a halogen. On those 14, rev-vdW-DF2 erred by 12% and RPBE by 5%. They take the lowest calculated coverage, which can be below the measured one. In r²SCAN+rVV10, eight changes of a work function, ionisation energy or electron affinity were off by a mean 38% (0.51 eV, against a mark of 25%), and 11 of 12 measured signs were right. The largest error was 87% (2.6 eV), for O on diamond, where the search found a rebuilt layer that the real surface needn't have. No binding energy was checked on a semiconductor. Against nine measured enthalpies of reactions among main-group gases, the bare electronic energies were off by a mean 2% (0.16 eV) in r²SCAN+rVV10, 8% in RPBE, 5% in rev-vdW-DF2 and 2% in HSE06. Against four of tungsten's fluorides, which also lack spin–orbit coupling, r²SCAN+rVV10 overbound by a mean 7% (0.9 eV). Removal energies haven't been checked against measurements, and aren't etch rates. They can jump by several eV between coverages, with how well the hole heals. Of about 1,600 whose remaining atoms another calculation also reached, a fifth were over 10% lower with the rest in its lowest known form. RPBE's removal energies can be far below the others'. In one test each on Si, TiN and HfO₂, relaxing the slabs in RPBE at its own volume raised them by 1, 5 and 19% (up to 0.65 eV), which closed under a fifth of that difference. A second search, twice as hard and from another seed, ended over 0.05 eV a cell above or below the first in 3 of 78 plain overlayers, and in 33 of 76 rebuilt layers. Those 33 differed by a median 3% of the mean reaction energy (0.04 eV), and four by over 10%. On the same structures and one k-point, VASP differed from our DFT code by a mean 0.7% in both 173 reaction energies (0.01 eV) and 100 removal energies (0.03 eV).", "lowest_structure_in_r²SCAN+rVV10": "The added atoms lie on the surface, and break none of its back bonds.", "reaction_energies_eV (negative is downhill)": [{"reaction": "H(surface) + HBr(g) → Br(surface) + H₂(g)", "mean_from_the_starting_surface": {"r²SCAN+rVV10": -0.95, "RPBE": -0.54, "rev-vdW-DF2": -0.91, "HSE06": -0.68}, "methods_on_its_sign": "they agree", "mean_from_1_to_3_in_the_cell": {"r²SCAN+rVV10": -0.95, "RPBE": -0.54, "rev-vdW-DF2": -0.91, "HSE06": -0.67}}, {"reaction": "H(surface) + 1/2 Br₂(g) → Br(surface) + 1/2 H₂(g)", "mean_from_the_starting_surface": {"r²SCAN+rVV10": -1.48, "RPBE": -1.02, "rev-vdW-DF2": -1.35, "HSE06": -1.22}, "methods_on_its_sign": "they agree"}], "taking_off_an_atom": {"about": "The energy to take one atom of the surface into the gas, alone or with ligands from within 5 Å. PET-MAD-S ranked up to 12 unlike atoms that have enough within that reach, mostly with only their own and the nearest others, and DFT relaxed what the easiest of those left behind. That had no further search, so each value is an upper bound on its reaction's energy in this cell. A lone atom was taken from a modified site. Bonds and moves are net changes, since a like atom can drop into the hole. Only these products were tried.", "from_this_surface": [{"leaves_as": "SiBr(g)", "its_unpaired_electrons_in_r²SCAN+rVV10": 1, "energy_eV": {"r²SCAN+rVV10": 8.33, "RPBE": 6.83, "rev-vdW-DF2": 7.95, "HSE06": 7.91}, "methods_on_the_sign": "they agree", "bonds_cut": {"C–Si": 3, "Si–H": 1, "Si–Br": 1}, "net_bonds_gained_by_the_rest": {"C–H": 1}, "its_ligands": "It had none of its 1 ligand, and took 1 from other atoms.", "atoms_tried": 2, "largest_move_of_the_rest_Å": 1.92}], "from_the_starting_surface": [{"leaves_as": "SiH(g)", "its_unpaired_electrons_in_r²SCAN+rVV10": 1, "energy_eV": {"r²SCAN+rVV10": 8.94, "RPBE": 7.86, "rev-vdW-DF2": 8.6, "HSE06": 8.72}, "methods_on_the_sign": "they agree", "bonds_cut": {"C–Si": 3, "Si–H": 2}, "net_bonds_gained_by_the_rest": {"C–H": 1}, "its_ligands": "It had 1 of its 1 ligand, but by the net change it left 1 of those behind, and took 1 from other atoms.", "atoms_tried": 1, "largest_move_of_the_rest_Å": 1.93}]}, "the_modified_layer": {"about": "All in r²SCAN+rVV10, as means over each group. For the surface's own atoms, two numbers are the values before and after the modification. Bonds are judged by distance. A back bond joins two of the starting surface's atoms, other than H and terminal groups, and counts as broken once it's 25% longer or another atom has gone into it. ICOHP (more negative for a stronger covalent bond, and not a bond energy) and the bond order ICOBI come from our DFT code's own, still provisional projection, and compare only between bonds of the same elements. Bader's charges are left out where their basins are in doubt. Löwdin's depend on the projection, and show only trends.", "added_atoms": [{"atoms": "3 Br, bonded to 1 Si", "height_over_those_Å": 2.24, "Bader_charge_e": -0.7, "Löwdin_charge_e": -0.19, "Br–Si": {"length_Å": 2.241, "ICOHP_eV": -6.46, "ICOBI": 0.87}}], "lowest_and_highest_added_atom_over_the_starting_top_Å": [0.73, 0.73], "mean_distance_to_the_nearest_like_added_atom_Å": {"Br": 5.33}, "the_surface's_atoms": [{"atoms": "3 Si, bonded to 1 Br of the added atoms", "rise_Å": -0.02, "Bader_charge_e": [2.87, 2.86], "change_of_Löwdin_charge_e": 0.09, "back_bonds_an_atom": {"before": 3.0, "kept": 3.0}, "kept_back_bonds": {"to": "C", "length_Å": [1.879, 1.87], "ICOHP_eV": [-7.02, -7.17], "ICOBI": [0.842, 0.831]}}], "broken_back_bonds_in_the_cell": 0}, "levels_eV": {"about": "The edges are the highest filled and lowest empty levels on the mesh, from the vacuum over the top face. The whole slab's are often states of its untreated back, so the upper half's take only levels with a third or more of their weight above about the starting slab's middle, and can jump by 1 eV or more as a level crosses that share. They are a thin slab's, which may be surface states, and aren't the bulk's ionisation energy or electron affinity.", "edges": {"r²SCAN+rVV10": {"before": {"whole_slab": [-6.13, -3.29], "upper_half": [-6.39, -3.29]}, "after": {"whole_slab": [-6.49, -3.67], "upper_half": [-6.75, -3.67]}}, "HSE06": {"before": {"whole_slab": [-6.5, -3.08], "upper_half": [-6.76, -3.08]}, "after": {"whole_slab": [-6.89, -3.5], "upper_half": [-7.16, -3.5]}}}, "rise_of_the_vacuum_level_over_the_held_atoms'_potential": {"r²SCAN+rVV10": 0.36, "RPBE": 0.31, "rev-vdW-DF2": 0.31, "HSE06": 0.4}}, "other_structures": {"others_that_r²SCAN+rVV10_relaxed_to_within_0.01_to_0.2_eV_a_cell": 1}, "structure": {"about": "Relaxed in r²SCAN+rVV10, in Cartesian Å, and without its 78 deepest atoms.", "cell": [[10.652, 0.0, 0.0], [-5.326, 9.225, 0.0], [0.0, 0.0, 30.0]], "added": ["Br 2.66 7.69 13.49", "Br 0.00 3.07 13.49", "Br -2.67 7.68 13.49"], "others": ["H 5.33 9.22 12.77", "H 0.00 6.15 12.77", "H 7.94 4.59 12.76", "H 2.70 1.57 12.76", "H 2.70 4.58 12.76", "H 5.33 0.05 12.76", "H 5.33 6.10 12.76", "H 7.94 1.56 12.76", "H 5.33 3.07 12.75", "Si 5.33 9.22 11.29", "Si 0.00 6.15 11.29", "Si 7.98 4.61 11.28", "Si 2.67 1.54 11.28", "Si 2.67 4.61 11.28", "Si 5.33 0.01 11.28", "Si 5.33 6.14 11.28", "Si 7.98 1.54 11.28", "Si 5.33 3.07 11.26", "Si -2.66 7.69 11.25", "Si 0.00 3.07 11.25", "Si 2.66 7.69 11.25", "C -0.89 4.61 10.66", "C 1.78 0.00 10.66", "C 9.76 1.54 10.66", "C -0.89 7.69 10.66", "C 1.78 6.15 10.66", "C 4.44 7.68 10.66", "C 1.77 3.07 10.66", "C 1.78 9.22 10.66", "C -3.55 6.15 10.66", "C 4.44 1.54 10.64", "C 4.44 4.61 10.64", "C 7.10 3.07 10.64", "Si 1.78 0.00 8.77", "Si -0.89 4.61 8.77", "Si -0.89 7.69 8.77", "Si 1.78 6.15 8.77", "Si 4.44 7.69 8.77", "Si 9.76 1.54 8.77"]}, "beyond_DFT": {"method": "The RPA is exact exchange and the random-phase approximation's correlation on PBEsol's orbitals, in our DFT code, as single points without spin on the r²SCAN+rVV10 structures, and rSE adds renormalised single excitations. The slabs have one shifted k-point, or 2×2 where that needed a large correction, and 10 Å or more of vacuum, and the response a cutoff of 200 eV, with our DFT code's own corrections for the mesh and that cutoff. A 2×2 mesh moved three such energies by at most 2%, and six with large corrections by 1 to 22% (about 0.02 eV at most). 400 eV moved three on Si(100) by about 1%. These values haven't been checked against measurements.", "k_mesh": "1×1", "reaction": "H(surface) + HBr(g) → Br(surface) + H₂(g)", "mean_from_the_starting_surface_eV": {"RPA": -0.92, "RPA+rSE": -1.0}}, "run_times": ["r²SCAN+rVV10 relaxation of the starting surface in our DFT code, with other functionals' single points (120 atoms): 1,669 s on 16 vCPUs (Intel Xeon).", "r²SCAN+rVV10 relaxations of a gas in our DFT code, with other functionals' single points, 5 runs (2 atoms): 29 to 682 s each on 8 vCPUs (AMD EPYC).", "r²SCAN+rVV10 relaxations with the treatment undone, in our DFT code (120 atoms): 204 s on 16 vCPUs (AMD EPYC).", "r²SCAN+rVV10 relaxations of the surfaces that products leave behind, in our DFT code, with other functionals' single points, 4 runs (118 atoms): 731 to 2,050 s each on 16 vCPUs (AMD EPYC, Intel Xeon).", "HSE06 single points in our DFT code, from r²SCAN+rVV10's states (120 atoms): 1,717 s on 32 vCPUs (Intel Xeon).", "HSE06 single points in our DFT code, from r²SCAN+rVV10's states, 3 runs (118 to 120 atoms): 38 to 58 s each on one H100.", "basin hopping on the learned potentials PET-MAD-XS and PET-MAD-S (1.6), 2 runs (120 atoms): 1,044 to 2,051 s each on 16 vCPUs (AMD EPYC, Intel Xeon).", "r²SCAN+rVV10 relaxations of a coverage's candidates in our DFT code, with other functionals' single points (120 atoms): 889 s on 16 vCPUs (Intel Xeon).", "relaxations with a learned potential, and not DFT (120 atoms): 1 s on one shared H100.", "the RPA on PBEsol's orbitals, in our DFT code, 3 runs (2 to 120 atoms): 11 to 33 s each on one H100.", "the RPA on PBEsol's orbitals, in our DFT code (2 atoms): 13 s on one H200."]}